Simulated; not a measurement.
{"formula": "La8CoIrAu2", "space_group": "P2/m", "property": "relaxed structure and formation energy", "method": {"name": "r²SCAN", "program": "our DFT code", "known_error": "On alloys and other crystals with few anions or none in our tests, it missed measured formation enthalpies by 0.05 eV per atom and volumes by 1.5% on average. Its competing phases and elements may have used any of our builds. Put on one zero, their energies agreed within 0.13 meV per atom in nine of ten, but about one magnetic run in fifty ended in another state."}, "notes": ["A learned potential took the relaxation's first steps, and DFT finished it. No distortion of lower symmetry was looked for, except any that an order of spins or orbitals brings, so the crystal may be unstable against one.", "The values with spin–orbit coupling rest on a further run, with no atom moved. All the others leave it out. In our tests on six compounds, our DFT code and VASP differed by 0.01 eV per atom on average in the coupling's effect on the formation energy.", "The hull is built from a list of measured and predicted phases of these elements, in the same method. Most of those were relaxed by a learned potential and then loosely by DFT, which in a few left the potential's cell as it was.", "In our tests the cohesive energies of 22 transition metals missed by 0.4 eV per atom on average, and a compound carries its elements' errors in proportion.", "The states at the Fermi level are averaged over about 0.1 eV.", "A label such as La1 counts that element's sites, in the structure's order.", "The formation energy is relative to double hcp La, ferromagnetic fcc Co (lower in r²SCAN than its usual form), fcc Ir and fcc Au.", "Our list of phases has no other structure of this formula, so none was compared.", "r²SCAN puts the magnetic metals Cr, Fe and Co too low in energy beside many of their compounds, so one that has been made can seem unstable, most of all where that element is among its competing phases. In our tests, the formation energies of CoSb, Co₂P, Zr₂Co, HfCo₂, FeGe, FeSi and Cr₃Si lay about 0.1 to 0.2 eV per atom above measured ones, but those of Pt's alloys with Cr or Fe (CrPt₃, FePt, FePt₃ and Fe₃Pt) lay about as far below."], "caution": "Some of these results are doubtful; see the notes after them.", "values": {"formation_energy_eV_per_atom": -0.425, "energy_above_hull_meV_per_atom": 91, "cohesive_energy_eV_per_atom": 4.6, "band_gap_eV": 0.0, "states_at_fermi_level_per_eV_per_atom": 1.12, "unenhanced_sommerfeld_coefficient_mJ_per_K2_per_mol_of_atoms": 2.63, "density_g_per_cm3": 7.66, "volume_Å3_per_atom": 31.73, "magnetic_order": "none", "formation_energy_with_spin_orbit_eV_per_atom": -0.435, "band_gap_with_spin_orbit_eV": 0.0, "states_at_fermi_level_with_spin_orbit_per_eV_per_atom": 1.07, "dimensions_of_bonding": 3, "is_polar": false, "nearest_neighbours_Å": {"La–Co": 2.48, "La–Ir": 2.71, "La–Au": 3.05}, "neighbours": {"La1": "1 Co at 2.48 Å, 2 Au at 3.08 Å and 6 La at 3.63 to 3.92 Å", "La2": "1 Ir at 2.71 Å, 2 Au at 3.05 Å and 6 La at 3.61 to 3.83 Å", "La3": "1 Co at 2.98 Å, 1 Ir at 3.01 Å, 2 Au at 3.20 and 3.66 Å and 6 La at 3.61 to 3.87 Å", "Co": "6 La (2 at 2.48 and 4 at 2.98 Å, the nearest two 180° apart) [octahedron, uneven bonds, angles 75 to 105°]", "Ir": "6 La (2 at 2.71 and 4 at 3.01 Å) [octahedron, uneven bonds, angles 74 to 106°]", "Au": "8 La (6 at 3.05 to 3.20 and 2 at 3.66 Å) [distorted cube]"}, "lowest_mixture_of_other_formulas": [{"formula": "La5IrAu2", "space_group": "Pnma", "share_of_atoms": 0.667, "formation_energy_eV_per_atom": -0.747, "structure_is_by_analogy": true}, {"formula": "La4Co", "space_group": "I4_1/amd", "share_of_atoms": 0.278, "formation_energy_eV_per_atom": -0.05, "structure_is_from": "Alexandria"}, {"formula": "LaCo", "space_group": "P6_3/mmc", "share_of_atoms": 0.056, "formation_energy_eV_per_atom": -0.07, "structure_is_from": "our own calculations"}], "energy_above_that_mixture_meV_per_atom": 91}, "structure": {"cell": {"a": 5.686, "b": 9.525, "c": 7.821, "beta": 116}, "sites": [["La", "2m", 0.2046, 0, 0.7775], ["La", "2n", 0.233, 0.5, 0.763], ["La", "4o", 0.2875, 0.2482, 0.2276], ["Co", "1a", 0, 0, 0], ["Ir", "1b", 0, 0.5, 0], ["Au", "2k", 0, 0.249, 0.5]], "relaxed_in": "r²SCAN", "before_relaxation": {"source": "a calculated one from the Alexandria database", "space_group": "P2/m", "cell": {"a": 6.493, "b": 8.568, "c": 7.78, "beta": 112.43}, "sites": [["La", "2m", 0.2411, 0, 0.7906], ["La", "2n", 0.2534, 0.5, 0.7747], ["La", "4o", 0.255, 0.2454, 0.23], ["Co", "1a", 0, 0, 0], ["Ir", "1b", 0, 0.5, 0], ["Au", "2k", 0, 0.2472, 0.5]]}}, "notes_on_the_results": {"notes": ["The crystal's relaxation moved far from the starting structure.", "No lower state came from starting with parallel or opposed spins."]}, "run_times": {"relaxation_and_ground_state": ["The learned potential PET-OMat, first guess at the structure, which DFT may not use (12 atoms): 9 s on 4 vCPUs (Intel Xeon).", "Our DFT code, r²SCAN single point, 3 runs (12 atoms): from 57 s (120 k-points, light settings) to 2.8 min (24 k-points, spin-polarised) on 4 vCPUs (Intel Xeon), summing to 4.9 min.", "Our DFT code, r²SCAN single point, 18 runs: from 24 s (12 atoms, 120 k-points, spin-polarised, light settings) to 8.6 min (24 atoms, 60 k-points, spin-polarised, light settings) on 16 vCPUs, summing to 26 min.", "Our DFT code, r²SCAN relaxation, 2 runs (12 atoms): 37 s (96 k-points, 6 steps) and 75 s (120 k-points, 11 steps) on 16 vCPUs (Intel Xeon).", "Our DFT code, r²SCAN single point with band energies (12 atoms, 120 k-points, bands at 201 k-points): 52 s on 16 vCPUs (Intel Xeon).", "Our DFT code, r²SCAN single point with density of states (12 atoms, 48 k-points, 384-point k-mesh for the density of states): 33 s on 16 vCPUs (Intel Xeon).", "Our DFT code, r²SCAN+SOC single point with density of states (12 atoms, 48 k-points, 384-point k-mesh for the density of states): 2.9 min on 16 vCPUs (Intel Xeon).", "Together these used 9.0 vCPU-hours."]}}